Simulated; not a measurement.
{"formula": "TiMnRu2", "space_group": "P4/mmm", "property": "relaxed structure and formation energy", "method": {"name": "r²SCAN", "program": "dft", "known_error": "On magnetic metals in our tests, it missed measured formation enthalpies by 0.08 eV per atom and volumes by 2% on average. Its competing phases and elements may have used any of our builds. Put on one zero, their energies agreed within 0.13 meV per atom in nine of ten, but about one magnetic run in fifty ended in another state."}, "notes": ["A learned potential took the relaxation's first steps, and DFT finished it. No distortion of lower symmetry was looked for, except any that an order of spins or orbitals brings, so the crystal may be unstable against one.", "The hull is built from a list of measured and predicted phases of these elements, in the same method. Most of those were relaxed by a learned potential and then loosely by DFT, which in a few left the potential's cell as it was.", "In our tests the cohesive energies of 22 transition metals missed by 0.4 eV per atom on average, and a compound carries its elements' errors in proportion.", "The states at the Fermi level are averaged over about 0.1 eV.", "The formation energy is relative to ω-Ti (lower in r²SCAN than its usual form), antiferromagnetic δ-Mn (lower in r²SCAN than its usual form) and hcp Ru.", "Our list of phases has no other structure of this formula, so none was compared.", "r²SCAN can give a metal moments that are too large, or that the real one lacks, and can choose the wrong order."], "values": {"formation_energy_eV_per_atom": -0.449, "energy_above_hull_meV_per_atom": 31, "cohesive_energy_eV_per_atom": 5.58, "band_gap_eV": 0.0, "states_at_fermi_level_per_eV_per_atom": 0.65, "unenhanced_sommerfeld_coefficient_mJ_per_K2_per_mol_of_atoms": 1.52, "density_g_per_cm3": 9.03, "volume_Å3_per_atom": 14.02, "magnetic_order": "antiferromagnetic", "kind_of_order_is_decided_in_this_method": true, "net_moment_μB_per_formula_unit": 0.0, "dimensions_of_bonding": 3, "is_polar": false, "nearest_neighbours_Å": {"Ti–Ru": 2.62, "Mn–Ru": 2.64}, "neighbours": {"Ti": "8 Ru at 2.62 Å, 2 Mn at 3.01 Å and 4 Ti at 3.05 Å", "Mn": "8 Ru at 2.64 Å, 2 Ti at 3.01 Å and 4 Mn at 3.05 Å", "Ru": "4 Ti at 2.62 Å, 4 Mn at 2.64 Å and 6 Ru (1 at 2.98 and 5 at 3.05 Å)"}, "lowest_mixture_of_other_formulas": [{"formula": "MnRu", "space_group": "Pm-3m", "share_of_atoms": 0.5, "formation_energy_eV_per_atom": -0.122, "structure_is_by_analogy": true}, {"formula": "TiRu", "space_group": "Pm-3m", "share_of_atoms": 0.5, "formation_energy_eV_per_atom": -0.839, "structure_is_from": "the Materials Project"}], "energy_above_that_mixture_meV_per_atom": 31}, "structure": {"cell": {"a": 3.05, "c": 6.028}, "sites": [["Ti", "1a", 0, 0, 0], ["Mn", "1b", 0, 0, 0.5], ["Ru", "2h", 0.5, 0.5, 0.2468]], "relaxed_in": "r²SCAN", "before_relaxation": {"source": "a calculated one from the Alexandria database", "space_group": "P4/mmm", "cell": {"a": 3.068, "c": 6.002}, "sites": [["Ti", "1a", 0, 0, 0], ["Mn", "1b", 0, 0, 0.5], ["Ru", "2h", 0.5, 0.5, 0.2514]]}}, "run_times": {"relaxation_and_ground_state": ["The learned potential PET-OMat, first guess at the structure, which DFT may not use (4 atoms): 17 s on 4 vCPUs (Intel Xeon).", "r²SCAN single point, 10 runs (spin-polarised): from 8 s (4 atoms, 800 k-points, light settings) to 34 s (8 atoms, 392 k-points, light settings) on 4 vCPUs (Intel Xeon), summing to 2.8 min.", "r²SCAN single point, 4 runs (spin-polarised): from 12 s (16 atoms, 250 k-points, light settings) to 64 s (16 atoms, 384 k-points) on 16 vCPUs, summing to 2.0 min.", "r²SCAN relaxation (4 atoms, 648 k-points, spin-polarised, 6 steps): 26 s on 4 vCPUs (Intel Xeon).", "r²SCAN relaxation, 5 runs (spin-polarised): from 11 s (8 atoms, 324 k-points, 5 steps) to 45 s (8 atoms, 792 k-points, 4 steps) on 16 vCPUs, summing to 2.0 min.", "r²SCAN single point with band energies (16 atoms, 384 k-points, bands at 168 k-points, spin-polarised): 26 s on 16 vCPUs (AMD EPYC).", "Together these used 85 vCPU-minutes."]}}